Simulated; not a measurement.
{"reaction": "SbH2(OSiMe3) → SbH + SiMe3(OH)", "what": "Reductive elimination of H–OSiMe3 from dihydrido(trimethylsiloxo)antimony, in the gas", "ligands": {"OSiMe3": "trimethylsiloxo"}, "about": "Each species is calculated as one uncharged molecule in vacuum, in its lowest form found, whatever its form in a real solid, liquid or vapour. Molecules are chosen to fill series, and some have never been made.", "series": ["Reductive elimination of H–OSiMe3 from MH2(OSiMe3), in the gas", "Reductive elimination of H–X from SbH2X, in the gas"], "method": {"program": "The DFT code, in Gaussian basis sets, with all electrons and scalar relativity (X2C).", "structures": "Shapes, conformers and spins were searched with the learned potential OrbMol-v2. The lowest few of each spin were then relaxed in PBE0-D3(BJ), which also gave the harmonic vibrations. That used x2c-TZVPPall on C and H, and the energies' basis on other atoms.", "energies": "Single points on those structures, each with a search for lower electronic states, in x2c-TZVPPall (quadruple zeta from K on) with added diffuse functions, and with no counterpoise correction. Open shells are unrestricted, and so is a singlet where that lowers it. Each species has the spin that is lowest in ωB97M-V, which is the main method. ωB97M(2) is a double hybrid.", "CCSD(T)": "On restricted Hartree–Fock orbitals, in x2c-TZVPPall, plus MP2's change on going to x2c-QZVPPall with added diffuse functions. Hf to Hg instead have cc-pwCVTZ-PP and cc-pwCVQZ-PP, with core potentials. The valence is correlated, with any shells just under it, and the rest is frozen. It isn't extrapolated to a complete basis.", "thermal_terms": "An ideal gas at 1 bar, of rigid rotors with PBE0-D3(BJ)'s unscaled harmonic vibrations. The entropy of modes under about 100 cm⁻¹ is damped by Grimme's formula. Only one conformer counts, so entropies and free energies of floppy molecules are rough. All the methods share these terms, and the spin–orbit shift.", "charges_and_bond_orders": "Intrinsic charges and spin populations come from the DFT code's own form of intrinsic atomic orbitals, and bond orders are Wiberg–Mayer indices in similar orbitals.", "spin_orbit_coupling": "Its shift is that of self-consistent two-component PBE0, in a triple-zeta basis with spin–orbit core potentials on heavy atoms. A light degenerate radical has its first-order lowering instead, and a free F, Cl or Br atom has its hydride's shift plus that lowering (an atom's from the DFT code's built-in PBE atom)."}, "check_against_measurements": "This reaction counts as unchecked, as the check had too few cases like it. On 16 measured enthalpies of reductive elimination (of H2, CH4, SiH4 or a halogen, mostly from groups 13 and 14), ωB97M-V is off by a mean of 11 kJ/mol (3.7%), and passes the marks that were set beforehand.", "check_of_the_search": "Of 139 random reactions that were searched again, with 2.5 times the effort and other random starts, 0 of 263 species and 2 of 32 saddles came out over 4 kJ/mol lower. The largest fall in a barrier was 41 kJ/mol (13%). The reaction enthalpies moved by a mean of 0.1 kJ/mol (0.04%). That leaves out 1 whose repeat hadn't ended.", "products_less_reactants": {"enthalpy_at_298_K_kJ_per_mol": {"ωB97M-V": 101.8, "PBE0-D3(BJ)": 100.9, "r²SCAN-D4": 100.9, "ωB97M(2)": 107.6, "CCSD(T)": 99.8}, "agreement": "The 5 values agree on its sign. They span 8 kJ/mol, or 8% of ωB97M-V's.", "its_parts_kJ_per_mol": {"ωB97M-V electronic energy": 101.7, "spin–orbit shift": -4.4, "PBE0-D3(BJ) zero-point energy": 1.0, "heating to 298 K": 3.5}, "PBE0-D3(BJ)_entropy_at_298_K_J_per_mol_K": 142, "ωB97M-V_Gibbs_energy_at_1_bar_kJ_per_mol": {"298 K": 60, "500 K": 28, "700 K": -3}, "D3(BJ)_dispersion's_part_of_PBE0's_value_kJ_per_mol": 12.1}, "barrier": {"path": "One step, in the reactant's spin, in which a hydrogen moves from the centre to the ligand, which leaves. No other mechanism was searched, and one may be faster. No saddle in the product's spin was searched, nor the crossing to it, so the real rate may be higher or lower by powers of ten.", "search": "It's the lowest found in 24 tries with the learned potential OrbMol-v2, refined in PBE0-D3(BJ). Only the potential's own saddle, which lies close by, was followed downhill to both sides.", "check_against_measurements": "This reaction counts as unchecked, as the check had too few cases like it. A check on 9 measured activation energies (of β-hydride elimination from alkyls of B, Al and Ga, and of the decay of SiH4, Si2H6 and GeH4) missed its marks, as only 5 gave a saddle in PBE0. With ωB97M-V added for such saddles, 9 of the same cases give one, and ωB97M-V is off by a mean of 10 kJ/mol (6.3%), and most on Si2H6, whose saddle lies under its products. Its changes between like molecules are 83% off, and too few are clear for a verdict.", "notes": ["The saddle is a singlet, and leads to products of that spin or to their complex. Reaching the triplet product needs a change of spin, and a saddle in that spin may lie lower."], "from_the_separate_reactants_to_the_saddle_without_tunnelling": {"enthalpy_at_298_K_kJ_per_mol": {"ωB97M-V": 205.5, "PBE0-D3(BJ)": 196.1, "r²SCAN-D4": 191.9, "ωB97M(2)": 203.9, "CCSD(T)": 200.4}, "agreement": "The 5 values agree on its sign. They span 14 kJ/mol, or 7% of ωB97M-V's.", "its_parts_kJ_per_mol": {"ωB97M-V electronic energy": 213.7, "spin–orbit shift": -2.0, "PBE0-D3(BJ) zero-point energy": -5.9, "heating to 298 K": -0.3}, "PBE0-D3(BJ)_entropy_at_298_K_J_per_mol_K": -2, "ωB97M-V_Gibbs_energy_at_1_bar_kJ_per_mol": {"298 K": 206, "500 K": 206, "700 K": 206}, "D3(BJ)_dispersion's_part_of_PBE0's_value_kJ_per_mol": -0.3}, "saddle_in_PBE0-D3(BJ)": {"imaginary_wavenumber_cm⁻¹": 1561, "breaking": [{"bond": "Sb–H", "length_Å": 1.817, "order": 0.65}, {"bond": "Sb–O", "length_Å": 2.163, "order": 0.69}], "forming": [{"bond": "O–H", "length_Å": 1.336, "order": 0.3}], "moving_hydrogen's_intrinsic_charge_e": 0.2, "centre's_intrinsic_charge_e": 0.29, "atoms_Å": "Sb 0.000 0.000 0.000; H -1.595 0.548 0.332; H -0.113 0.635 -1.699; C -3.141 0.509 -2.578; Si -2.052 -1.006 -2.563; C -2.743 -2.310 -1.423; C -1.821 -1.667 -4.290; O -0.523 -0.597 -2.012; H -2.723 1.285 -3.223; H -4.136 0.262 -2.954; H -3.256 0.928 -1.576; H -3.736 -2.623 -1.755; H -2.841 -1.939 -0.400; H -2.102 -3.194 -1.403; H -1.171 -2.544 -4.289; H -2.780 -1.954 -4.728; H -1.368 -0.912 -4.937"}}, "rates": {"method": "Transition-state theory for this one path, with no tunnelling or recrossing. It's capped where the step or its reverse would outrun the collisions of hard spheres 5 Å across. No saddle in the product's spin was searched, nor the crossing to it, so the real rate may be higher or lower by powers of ten. It's the forward rate alone, in the high-pressure limit, so a small molecule at a reactor's pressure can be far slower, and a surface far faster. The rates aren't checked against measurements, and an error of 10 kJ/mol changes one 8-fold at 300 °C. The methods share their entropies, whose error can be tenfold too, and isn't in the spread.", "200 °C": {"log10_of_the_rate_per_s": {"ωB97M-V": -9.8, "PBE0-D3(BJ)": -8.7, "r²SCAN-D4": -8.3, "ωB97M(2)": -9.6, "CCSD(T)": -9.2}, "spread_across_methods_in_powers_of_ten": 1.5, "in_ωB97M-V": {"set_by": "the saddle", "ΔH_kJ_per_mol": 205, "log10_of_the_prefactor_of_exp(−ΔH/RT)_per_s": 12.9}}, "300 °C": {"log10_of_the_rate_per_s": {"ωB97M-V": -5.7, "PBE0-D3(BJ)": -4.9, "r²SCAN-D4": -4.5, "ωB97M(2)": -5.6, "CCSD(T)": -5.3}, "spread_across_methods_in_powers_of_ten": 1.2, "in_ωB97M-V": {"set_by": "the saddle", "ΔH_kJ_per_mol": 204, "log10_of_the_prefactor_of_exp(−ΔH/RT)_per_s": 12.9}}, "400 °C": {"log10_of_the_rate_per_s": {"ωB97M-V": -2.9, "PBE0-D3(BJ)": -2.1, "r²SCAN-D4": -1.8, "ωB97M(2)": -2.7, "CCSD(T)": -2.5}, "spread_across_methods_in_powers_of_ten": 1.1, "in_ωB97M-V": {"set_by": "the saddle", "ΔH_kJ_per_mol": 204, "log10_of_the_prefactor_of_exp(−ΔH/RT)_per_s": 13.0}}}, "species": [{"species": "SbH2(OSiMe3)", "name": "dihydrido(trimethylsiloxo)antimony", "formula": "C3H11OSbSi", "spin": "singlet", "starts_relaxed": {"by the learned potential": 32, "by DFT, until clearly higher": 1}, "in_PBE0-D3(BJ)": {"bonds_to_the_centre": [{"ligand": "H", "count": 2, "distances_Å": {"Sb–H": 1.724}, "bond_order": 0.94, "relaxed_force_constant_N_per_m": 213, "ligand's_intrinsic_charge_e": -0.13}, {"ligand": "OSiMe3", "count": 1, "distances_Å": {"Sb–O": 1.952}, "bond_order": 0.75, "relaxed_force_constant_N_per_m": 324, "ligand's_intrinsic_charge_e": -0.48}], "angles_degrees": {"H–Sb–H": [90], "H–Sb–O": [96, 97]}, "centre's_charge_e": {"intrinsic": 0.74, "Bader": 1.34}, "dipole_moment_D": 0.81, "highest_filled_level_eV": -7.42, "orbital_gap_eV": 6.36, "zero_point_energy_kJ_per_mol": 337.5, "entropy_at_298_K_J_per_mol_K": 440, "strongest_harmonic_infrared_bands_[cm⁻¹,km/mol]": [[856, 97], [858, 106], [939, 577], [1273, 131], [1912, 371]], "atoms_Å": "Sb 0.000 0.000 0.000; H -0.196 -1.474 -0.873; H -0.681 -0.750 1.393; C -4.250 1.713 -1.263; Si -3.115 0.248 -1.060; C -3.764 -0.906 0.259; C -2.946 -0.677 -2.676; O -1.644 0.856 -0.614; H -3.862 2.403 -2.015; H -5.247 1.396 -1.579; H -4.351 2.260 -0.324; H -4.760 -1.269 -0.006; H -3.837 -0.400 1.224; H -3.118 -1.778 0.385; H -2.257 -1.519 -2.582; H -3.911 -1.074 -3.000; H -2.571 -0.020 -3.464"}}, {"species": "SbH", "name": "antimony monohydride", "formula": "HSb", "spin": "triplet", "⟨S²⟩_in_ωB97M-V": 2.005, "spins_tried": ["singlet", "triplet"], "starts_relaxed": {"by the learned potential": 18, "by DFT, until clearly higher": 2}, "in_PBE0-D3(BJ)": {"bonds_to_the_centre": [{"ligand": "H", "count": 1, "distances_Å": {"Sb–H": 1.716}, "bond_order": 0.99, "relaxed_force_constant_N_per_m": 221, "ligand's_intrinsic_charge_e": -0.08}], "centre's_charge_e": {"intrinsic": 0.08, "Bader": 0.33}, "centre's_intrinsic_spin_population": 2.05, "dipole_moment_D": 0.19, "highest_filled_level_eV": -6.46, "orbital_gap_eV": 3.59, "zero_point_energy_kJ_per_mol": 11.6, "entropy_at_298_K_J_per_mol_K": 212, "strongest_harmonic_infrared_bands_[cm⁻¹,km/mol]": [[1936, 176]], "atoms_Å": "Sb 0.000 0.000 0.000; H -1.532 -0.690 0.351"}}, {"species": "SiMe3(OH)", "name": "trimethylsilanol", "formula": "C3H10OSi", "smiles": "C[Si](C)(C)O", "spin": "singlet"}], "run_times": ["search over shapes, conformers and spins, with the learned potential OrbMol-v2, 3 runs (2 to 17 atoms): 10 to 118 s each on 4 vCPUs (AMD EPYC).", "PBE0-D3(BJ) relaxations and vibrations, in the DFT code (17 atoms): 141 s on 8 vCPUs (AMD EPYC).", "single points in four functionals, with PBE0's charges and bond orders, in the DFT code, 2 runs (17 atoms): 107 to 173 s each on 8 vCPUs (AMD EPYC).", "PBE0-D3(BJ) relaxations and vibrations, in the DFT code, 2 runs (2 to 15 atoms): 30 to 84 s each on 4 vCPUs (AMD EPYC).", "single points in four functionals, with PBE0's charges and bond orders, in the DFT code, 2 runs (2 to 15 atoms): 19 to 85 s each on 4 vCPUs (AMD EPYC).", "PBE0 single points without and with spin–orbit coupling, in the DFT code, 4 runs (2 to 17 atoms): 6 to 29 s each on 4 vCPUs (AMD EPYC).", "CCSD(T) in a triple-zeta basis, and MP2 in a quadruple-zeta one, in the DFT code, 3 runs (15 to 17 atoms): 52 to 215 s each on 16 vCPUs (AMD EPYC).", "CCSD(T) in a triple-zeta basis, and MP2 in a quadruple-zeta one, in the DFT code (2 atoms): 8 s on 4 vCPUs (AMD EPYC).", "search for the saddle point, with the learned potential OrbMol-v2 (17 atoms): 230 s on 4 vCPUs (AMD EPYC).", "PBE0-D3(BJ) saddle search and vibrations, in the DFT code (17 atoms): 121 s on 8 vCPUs (AMD EPYC)."]}